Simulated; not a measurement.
{"formula": "Sr3WN4", "space_group": "Pmn2_1", "property": "Seebeck coefficient against doping and temperature", "of": {"carriers": "electrons"}, "method": {"name": "Boltzmann equation at a constant relaxation time, on HSE06's bands with spin–orbit coupling, as our own script fitted them to its levels and r²SCAN's", "program": "The DFT code and BoltzTraP2 26.3.1", "known_error": "In our only tests with gaps over 1 eV in r²SCAN, on three oxides and TiCoSb, whose gaps reach 2.2 eV, it fell short of all 14 measured coefficients, typically by a third."}, "notes": ["BoltzTraP2 interpolated the bands from 103 k-points that symmetry leaves distinct, and misses further points near the edges by about 2 meV.", "Each mass is that of one parabolic band with as many electrons and the same conductivity or Seebeck coefficient.", "The values without an axis are for grains of all orientations side by side.", "While one sign of carrier conducts, the coefficient depends on how the relaxation time changes with energy, and not on its length. The second set of values has scattering in proportion to the density of states, which in doped crystals missed measurements by more, nearly always falling short, and sometimes had the wrong sign.", "The highest power factor is sought among the dopings of 10¹⁷ to 10²¹ per cm³ that give the coefficient the carriers' own sign, and leave the Fermi level within 0.5 eV of the gap.", "Doping only moves the Fermi level in the static crystal's bands, which is crude at 10²¹ per cm³. Phonon drag and polarons are left out, and whether the crystal can be so doped or so heated isn't calculated.", "The remaining notes are on the crystal's structure and ground state.", "The gap in r²SCAN is typically 20 to 30% too narrow, by our tests."], "caution": "The crystal's structure or ground state is in some doubt; see the notes after the results.", "structure": {"cell": {"a": 7.922, "b": 6.885, "c": 5.69}, "sites": [["Sr", "2a", 0, 0.1437, 0], ["Sr", "4b", 0.2433, 0.3255, 0.4989], ["W", "2a", 0, 0.821, 0.4662], ["N", "2a", 0, 0.0878, 0.5459], ["N", "2a", 0, 0.8161, 0.142], ["N", "4b", 0.2023, 0.692, 0.5525]], "relaxed_in": "r²SCAN", "starting_structure": "a calculated one from the Open Quantum Materials Database"}, "values": {"net_doping_per_cm3": [1e+18, 1e+19, 1e+20, 1e+21], "seebeck_coefficient_microvolt_per_K": {"300 K": [-506, -309, -129, -27], "600 K": [-590, -393, -202, -60], "900 K": [-643, -445, -251, -94]}, "seebeck_coefficient_with_scattering_by_density_of_states_microvolt_per_K": {"300 K": [-465, -270, -96, 12], "600 K": [-544, -347, -157, 2], "900 K": [-588, -390, -195, -20]}, "seebeck_coefficient_by_axis_microvolt_per_K": {"a": {"300 K": [-502, -306, -125, -30], "600 K": [-585, -387, -196, -57], "900 K": [-636, -438, -244, -84]}, "b": {"300 K": [-526, -328, -142, -8], "600 K": [-602, -404, -209, -40], "900 K": [-643, -445, -248, -75]}, "c": {"300 K": [-502, -305, -126, -33], "600 K": [-589, -392, -202, -70], "900 K": [-648, -450, -257, -107]}}, "conductivity_over_relaxation_time_1e18_per_ohm_m_s": {"300 K": [0.028, 0.28, 2.8, 22], "600 K": [0.027, 0.27, 2.7, 20], "900 K": [0.025, 0.25, 2.4, 18]}, "conductivity_over_relaxation_time_by_axis_1e18_per_ohm_m_s": {"a": {"300 K": [0.029, 0.29, 2.8, 20], "600 K": [0.027, 0.27, 2.6, 18], "900 K": [0.024, 0.24, 2.3, 16]}, "b": {"300 K": [0.015, 0.15, 1.6, 13], "600 K": [0.016, 0.16, 1.6, 12], "900 K": [0.015, 0.15, 1.5, 10]}, "c": {"300 K": [0.041, 0.41, 4.0, 32], "600 K": [0.039, 0.38, 3.8, 30], "900 K": [0.035, 0.35, 3.4, 28]}}, "fermi_level_above_the_conduction_band_bottom_eV": {"300 K": [-0.09, -0.03, 0.06, 0.3], "600 K": [-0.23, -0.11, 0.03, 0.28], "900 K": [-0.4, -0.22, -0.02, 0.25]}, "conductivity_mass_in_electron_masses": {"300 K": [1.0, 0.99, 1.0, 1.3], "600 K": [1.0, 1.0, 1.1, 1.4], "900 K": [1.1, 1.1, 1.2, 1.6]}, "seebeck_mass_in_electron_masses": {"300 K": [1.1, 1.1, 1.1, 0.9], "600 K": [1.1, 1.1, 1.1, 1.0], "900 K": [1.1, 1.1, 1.1, 1.1]}, "highest_power_factor_over_relaxation_time_1e10_W_per_m_K2_s": {"300 K": 4.7, "600 K": 12, "900 K": 19}, "doping_at_that_power_factor_per_cm3": {"300 K": 9e+19, "600 K": 2e+20, "900 K": 4e+20}, "seebeck_coefficient_at_that_power_factor_microvolt_per_K": {"300 K": -136, "600 K": -150, "900 K": -155}, "gap_of_these_bands_eV": 3.13}, "ground_state": {"method": "r²SCAN", "program": "dft", "energy_above_hull_meV_per_atom": 49, "magnetic_order": "none"}, "notes_on_the_results": {"notes": ["The bands are r²SCAN's, corrected by a fit to HSE06's own levels at 38 k-points. Near the edges the fit misses a point that is left out of it by about 7 meV, on average.", "The bands have a gap of 3.13 eV, against a gap of 2.47 eV in r²SCAN with spin–orbit coupling.", "Within 0.3 eV of their bottom, the conduction bands have minima at Γ (one valley).", "The remaining notes are on the crystal's structure and ground state.", "The crystal lies 49 meV per atom above another structure of this formula, one built by analogy with a form of Sr₃MoN₄, in space group C2/c."]}, "run_times": {"this_property": ["r²SCAN+SOC single point with band energies, 5 runs (16 atoms, 36 k-points): from 17 s (bands at 4 k-points) to 56 s (bands at 80 k-points) on 16 vCPUs (AMD EPYC), summing to 2.6 min.", "Gaussian-process model of a hybrid's correction to the bands, 3 runs: 2 s each on 4 vCPUs, summing to 6 s.", "HSE06+SOC single point with band energies, 3 runs (16 atoms, 3×3×3 k-mesh, light settings): from 1.7 min (bands at 9 k-points) to 2.2 min (bands at 12 k-points) on 32 vCPUs (AMD EPYC), summing to 5.9 min.", "BoltzTraP2, band interpolation and Boltzmann transport (16 atoms, 26 bands, 103 irreducible k-points): 7 s on 4 vCPUs (Intel Xeon).", "BoltzTraP2, band interpolation and search for valleys (16 atoms, 26 bands, 103 irreducible k-points): 2 s on 4 vCPUs (Intel Xeon).", "Together these used 3.8 vCPU-hours."]}}